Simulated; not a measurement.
{"formula": "HgCdBr4", "space_group": "P-4m2", "property": "orbital make-up of the electronic states", "method": {"name": "r²SCAN+rVV10, with Löwdin's projections of the states", "program": "our DFT code", "known_error": "In our tests on 61 crystals, our DFT code and VASP agreed within 0.05 eV on a centre and 1 point on a share nine times in ten, but another choice of orbitals often changes a share by 10 to 60% of itself, and typically moves a centre by 0.1 eV, or by 0.3 for an early metal's d and 0.7 for a metal's p."}, "notes": ["Our DFT code projects the states on free atoms' orbitals, made orthogonal by Löwdin's method, and our own script averages over energy, so counts and shares are approximate.", "A shell's centre is the mean energy of the middle 80% of its filled states, over all its element's atoms, and its marks are the means around their 10% and 90% points. Its count includes its share of the bonds, so a formally empty shell has one too.", "In our tests against measurement (in arXiv:1505.05245 and arXiv:2007.11150), r²SCAN put the d states of Zn and Cd 1.6 to 3.2 eV too high.", "Energies are from the valence-band top, and states are counted down to −17 eV. A shell may have gaps between its marks, so its centre is a mean and needn't be a level. Weight in a distant band can pull a mark far out, and the centre too.", "The shares of the highest filled and the lowest empty state are means over any states that are degenerate with them. Those within 0.3 eV can differ, since a flatter band nearby can outweigh that state.", "These states are calculated without spin–orbit coupling, which would split Br 4p and Hg 5d.", "The remaining notes are on the crystal's structure and ground state.", "The gap of a halide in r²SCAN+rVV10 is typically 25 to 35% too narrow, by our tests.", "With spin–orbit coupling a gap in r²SCAN+rVV10 is usually too narrow, so it needn't be nearer the real one than the gap without."], "caution": "Some of these results are doubtful; see the notes after them.", "structure": {"cell": {"a": 4.162, "c": 11.249}, "sites": [["Hg", "1a", 0, 0, 0], ["Cd", "1c", 0.5, 0.5, 0.5], ["Br", "2g", 0, 0.5, 0.1449], ["Br", "2g", 0, 0.5, 0.6406]], "relaxed_in": "r²SCAN+rVV10", "starting_structure": "a calculated one from the Open Quantum Materials Database"}, "values": {"filled_shells": {"Hg 5d": {"electrons_per_atom": 10.0, "centre_eV": -5.59, "lower_mark_eV": -6.0, "upper_mark_eV": -4.1}, "Cd 4d": {"electrons_per_atom": 10.0, "centre_eV": -7.31, "lower_mark_eV": -7.5, "upper_mark_eV": -7.0}, "Br 4p": {"electrons_per_atom": 5.6, "centre_eV": -1.53, "lower_mark_eV": -4.0, "upper_mark_eV": -0.5}}, "shares_within_0.3_eV_of_the_valence_band_top_percent": {"Br 4p": 94, "Hg 5d": 5, "Cd 4d": 1, "the rest": 1}, "shares_within_0.3_eV_of_the_conduction_band_bottom_percent": {"Br 4p": 33, "the rest": 67}, "shares_of_the_highest_filled_state_percent": {"Br 4p": 93, "Hg 5d": 6, "Cd 4d": 1}, "shares_of_the_lowest_empty_state_percent": {"Br 4p": 29, "the rest": 71}}, "ground_state": {"method": "r²SCAN+rVV10", "program": "our DFT code", "energy_above_hull_meV_per_atom": 66, "magnetic_order": "none"}, "notes_on_the_results": {"notes": ["The rest of the states lies in shells that aren't named, such as most elements' outer s, or in no orbital, as between the atoms. At the conduction-band bottom it is so large that the named shells are a poor description. Most metals' empty p shells aren't projected on, so their neighbours' counts and shares take in part of that weight."]}, "run_times": {"this_property": ["Our DFT code, r²SCAN+rVV10 single point with density of states (6 atoms, 108 k-points, 845-point k-mesh for the density of states): 12 s on 16 vCPUs (Intel Xeon)."]}}